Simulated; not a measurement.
{"formula": "Sr7GeN6", "space_group": "Pbcn", "property": "point defect", "of": {"defect": "interstitial H"}, "method": {"name": "DD-RSH-CAM supercell at one k-point, with the atoms held where r²SCAN left them after a search in PBEsol, and corrected for its size", "program": "VASP 6.6.1, with our DFT code for the band gap and the permittivities, and pydefect 0.10.1 for the correction", "known_error": "Hydrogen's levels were 0.13 eV from measured ones on average in eight semiconductors."}, "notes": ["Charges from +1 to −1 were calculated, in a supercell of 112 atoms whose images lie 13.1 Å apart. There, at one mean-value k-point, away from Γ, VASP relaxed eleven defect structures with PBEsol, and then, with r²SCAN, the best at each charge that the defect held. A relaxation stops, often at its first step in the second functional, once it is predicted to gain under 4 meV more in the first or 8 meV in the second, and that gain is counted. One that runs out of steps may have up to 50 meV left. The size correction (after Kumagai and Oba) uses a static permittivity of 17 to 20 by axis.", "Only its likeliest places were calculated, so a lower one may have been missed. Only the nearest neighbours are listed, so longer bonds may be left out.", "The remaining notes are on the crystal's structure and ground state.", "The gap in r²SCAN is typically 20 to 30% too narrow, by our tests."], "structure": {"cell": {"a": 11.555, "b": 6.565, "c": 13.832}, "sites": [["Sr", "4c", 0, 0.0624, 0.25], ["Sr", "8d", 0.0383, 0.2367, 0.5211], ["Sr", "8d", 0.205, 0.3914, 0.1228], ["Sr", "8d", 0.2253, 0.3555, 0.8741], ["Ge", "4c", 0, 0.5725, 0.25], ["N", "8d", 0.0448, 0.4043, 0.3559], ["N", "8d", 0.1264, 0.2572, 0.7091], ["N", "8d", 0.1661, 0.0945, 0.9975]], "relaxed_in": "r²SCAN", "starting_structure": "a measured one from the Crystallography Open Database"}, "values": {"host_band_gap_eV": 2.51, "stable_charges": [1, -1], "transition_levels": [{"charges": "+1/-1", "above_valence_band_eV": 2.39, "below_conduction_band_eV": 0.12}]}, "ground_state": {"method": "r²SCAN", "program": "our DFT code", "energy_above_hull_meV_per_atom": 0, "magnetic_order": "none"}, "notes_on_the_results": {"notes": ["VASP then ran DD-RSH-CAM on three of the defect's structures and on the perfect cell, with the atoms held. Those are the states that were stable in r²SCAN or might become so, and the hybrid hasn't tested any other charge. The valence-band top is the perfect cell's highest level, moved by r²SCAN's step from its k-point to the true top, and the gap of 2.5 eV is DD-RSH-CAM's by our DFT code. DD-RSH-CAM's share of exact exchange falls from 100% at short range to 17% at long range, which is the inverse of the crystal's electronic permittivity, and is half way between at 0.4 Å.", "As the Fermi level rises through the gap, the defect's charge goes from +1 to −1. (+1/−1) lies 2.39 eV above the valence-band top and 0.12 eV below the conduction-band bottom. It takes more than one electron at once (negative U), and there the charge 0 lies 0.11 eV higher by a hydrogen-like estimate.", "Counting from the valence-band top, the study from r²SCAN's energies, in HSE06's gap of 2.2 eV, has (+1/−1) at 2.03 eV. That puts (+1/−1) 0.13 eV below HSE06's conduction-band bottom.", "At a charge of +1, it has 1 N at 1.04 Å. At a charge of −1, it has 4 Sr at 2.20 to 2.34 Å and 1 N at 2.62 Å."]}, "run_times": {"this_property": ["Our DFT code, r²SCAN DFPT permittivity and Born charges with their ground state (56 atoms, 16 k-points, further k-points of its own for the field's response): 2.4 min on 16 vCPUs (AMD EPYC).", "Our DFT code, RPA@r²SCAN dielectric matrix at one q-point with its ground state (56 atoms, 2 k-points, 4,378 empty bands, 100 eV screening cutoff): 16 min on 16 vCPUs (AMD EPYC).", "Our DFT code, DD-RSH-CAM single point (56 atoms, 6 k-points): 4.8 min on 32 vCPUs (AMD EPYC).", "Our DFT code, DD-RSH-CAM's screened stand-in single point with band energies (56 atoms, 6 k-points, bands at 1 k-point): 5.7 min on 32 vCPUs (AMD EPYC).", "Our DFT code, r²SCAN single point (56 atoms, 8 k-points): 30 s on 4 vCPUs (AMD EPYC).", "Our DFT code, HSE06 single point with band energies (56 atoms, 6 k-points, bands at 1 k-point): 3.9 min on 32 vCPUs (AMD EPYC).", "Our DFT code, r²SCAN single point with band energies (56 atoms, 45 k-points, bands at 4 k-points): 21 s on 16 vCPUs (AMD EPYC).", "Our DFT code, r²SCAN DFPT Γ-point phonons, permittivity and Born charges with their ground state (56 atoms, 16 k-points, further k-points of its own for the field's response): 6.5 min on 16 vCPUs (AMD EPYC).", "pydefect, finite-size charge corrections, 13 runs: 2 to 3 s each on 4 vCPUs (AMD EPYC), summing to 29 s.", "Its runs, timed or not, include those on the perfect crystal, and the semilocal search for the defect's structures."]}}